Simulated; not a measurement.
{"formula": "La2PdP2", "space_group": "P6_3/mmc", "property": "plasma frequency and Fermi velocity", "method": {"name": "r²SCAN", "program": "The DFT code and BoltzTraP2 26.3.1", "known_error": "In our tests on 28 metals, its plasma frequencies missed the measured ones by 13% in the median and were mostly too high, most of all in the magnets Fe and FeSn, at 1.7 and 2.6 times the measured."}, "notes": ["BoltzTraP2 interpolated the bands from 2979 irreducible k-points. The sums over the Fermi surface are at 300 K, without spin–orbit coupling. The plasma frequency is Drude's, unscreened. All electrons are taken to have one mean free path λ, which isn't calculated. Correlations that make electrons heavier are left out."], "caution": "Some of these results are doubtful; see the notes after them.", "structure": {"cell": {"a": 4.28, "c": 15.035}, "sites": [["La", "4f", "1/3", "2/3", 0.6169], ["Pd", "2b", 0, 0, 0.25], ["P", "2a", 0, 0, 0], ["P", "2c", "1/3", "2/3", 0.25]], "relaxed_in": "r²SCAN", "starting_structure": "a calculated one, made by putting other elements into a structure from the Materials Project or the Crystallography Open Database and relaxing it with the learned potential PET-OMat"}, "values": {"plasma_frequency_eV": 1.43, "rms_fermi_velocity_1e5_m_per_s": 2.94, "resistivity_times_mean_free_path_1e-16_ohm_m2": 78.0, "lowest_plasma_frequency_eV": 0.82, "highest_plasma_frequency_eV": 1.65, "resistivity_times_mean_free_path_along_best_axis_1e-16_ohm_m2": 61.4, "resistivity_times_mean_free_path_along_worst_axis_1e-16_ohm_m2": 170}, "ground_state": {"method": "r²SCAN", "program": "dft", "energy_above_hull_meV_per_atom": 1, "magnetic_order": "none"}, "notes_on_the_results": {"notes": ["The plasma frequency is 1.65 eV in the ab plane and 0.82 along c, with a root mean square of 1.43. On their own k-mesh, these sums have 0.21 states per eV and atom at the Fermi level.", "The resistivity times λ is 61.4 × 10⁻¹⁶ Ω m² in the ab plane and 170 along c, with a harmonic mean of 78.0.", "In this method it has few carriers, whose number rests on a slight overlap of the bands, so these figures are only rough."]}, "run_times": {"this_property": ["r²SCAN single point with band energies (10 atoms, 243 k-points, bands at 32 k-points): 15 s on 4 vCPUs (AMD EPYC).", "r²SCAN single point with band energies, 11 runs (10 atoms, 243 k-points): from 11 s (bands at 81 k-points) to 52 s (bands at 1,489 k-points) on 16 vCPUs (AMD EPYC), summing to 5.4 min.", "BoltzTraP2, band interpolation and Boltzmann transport, 6 runs (10 atoms, 6 bands): from 2 s (32 irreducible k-points) to 71 s (2,979 irreducible k-points) on 4 vCPUs (Intel Xeon), summing to 95 s.", "Together these used 93 vCPU-minutes."]}}